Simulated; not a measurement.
{"formula": "C20H26MnN4O12S2", "space_group": "P-1", "property": "electric field gradients and quadrupole couplings", "method": {"name": "r²SCAN+rVV10", "program": "dft", "known_error": "In our tests on 74 crystals, none a known magnet or with a U, 83 quadrupole couplings lay typically 10% from the measured ones, but small ones can be far off, and in four salts with nearly degenerate d orbitals Fe's Mössbauer splittings were mostly 1.6 to 3 times too large."}, "notes": ["The gradients are for atoms at rest. Vzz is the tensor's principal value of largest size. A coupling is the size of eQVzz/h, for the isotope's tabulated quadrupole moment Q (Stone, IAEA, INDC(NDS)-0833, 2021). A site's number counts its element's sites in the structure's order.", "The gradients are those of the magnetic state, whose order, uneven filling of the orbitals or slight distortion can give a site a gradient or an asymmetry that the structure's symmetry forbids. Where it makes a site's atoms differ, the largest is given. An NQR line leaves out the hyperfine field of that order, which would split it.", "Our tests had no ²H, and no ¹⁴N in a molecule. Where water or a CH₃, NH₃ or NH₄ group turns, a measured coupling is an average, and can be far smaller.", "The remaining notes are on the crystal's structure and ground state.", "Without a U, the gap in r²SCAN+rVV10 of a compound with moments on an open d shell can be several times too narrow.", "r²SCAN+rVV10 can choose the wrong magnetic order, or give one to a crystal that really has none."], "caution": "Some of these results are doubtful; see the notes after them.", "values": {"sites": {"N1": {"Vzz_1e21_V_per_m2": -7.7, "asymmetry": 0.28, "isotope": "14N", "quadrupole_coupling_size_MHz": 3.8, "highest_NQR_line_MHz": 3.11}, "N2": {"Vzz_1e21_V_per_m2": -2.49, "asymmetry": 0.65, "isotope": "14N", "quadrupole_coupling_size_MHz": 1.23, "highest_NQR_line_MHz": 1.12}, "H1": {"Vzz_1e21_V_per_m2": 2.76, "asymmetry": 0.08, "isotope": "2H", "quadrupole_coupling_size_MHz": 0.191, "highest_NQR_line_MHz": 0.147}, "H2": {"Vzz_1e21_V_per_m2": 2.76, "asymmetry": 0.07, "isotope": "2H", "quadrupole_coupling_size_MHz": 0.19, "highest_NQR_line_MHz": 0.146}, "H3": {"Vzz_1e21_V_per_m2": 2.76, "asymmetry": 0.07, "isotope": "2H", "quadrupole_coupling_size_MHz": 0.191, "highest_NQR_line_MHz": 0.146}, "H4": {"Vzz_1e21_V_per_m2": 2.8, "asymmetry": 0.07, "isotope": "2H", "quadrupole_coupling_size_MHz": 0.194, "highest_NQR_line_MHz": 0.148}, "H5": {"Vzz_1e21_V_per_m2": 3.32, "asymmetry": 0.11, "isotope": "2H", "quadrupole_coupling_size_MHz": 0.23, "highest_NQR_line_MHz": 0.178}, "H6": {"Vzz_1e21_V_per_m2": 3.77, "asymmetry": 0.12, "isotope": "2H", "quadrupole_coupling_size_MHz": 0.261, "highest_NQR_line_MHz": 0.203}, "H7": {"Vzz_1e21_V_per_m2": 3.07, "asymmetry": 0.12, "isotope": "2H", "quadrupole_coupling_size_MHz": 0.212, "highest_NQR_line_MHz": 0.165}, "H8": {"Vzz_1e21_V_per_m2": 2.72, "asymmetry": 0.09, "isotope": "2H", "quadrupole_coupling_size_MHz": 0.188, "highest_NQR_line_MHz": 0.145}, "H9": {"Vzz_1e21_V_per_m2": 3.89, "asymmetry": 0.1, "isotope": "2H", "quadrupole_coupling_size_MHz": 0.269, "highest_NQR_line_MHz": 0.209}, "H10": {"Vzz_1e21_V_per_m2": 1.74, "asymmetry": 0.24, "isotope": "2H", "quadrupole_coupling_size_MHz": 0.12, "highest_NQR_line_MHz": 0.097}, "H11": {"Vzz_1e21_V_per_m2": 2.64, "asymmetry": 0.09, "isotope": "2H", "quadrupole_coupling_size_MHz": 0.182, "highest_NQR_line_MHz": 0.141}, "H12": {"Vzz_1e21_V_per_m2": 2.63, "asymmetry": 0.07, "isotope": "2H", "quadrupole_coupling_size_MHz": 0.182, "highest_NQR_line_MHz": 0.14}, "H13": {"Vzz_1e21_V_per_m2": 2.69, "asymmetry": 0.07, "isotope": "2H", "quadrupole_coupling_size_MHz": 0.186, "highest_NQR_line_MHz": 0.143}, "Mn": {"Vzz_1e21_V_per_m2": 1.88, "asymmetry": 0.38, "Vzz_axis": "at 49° to its shortest bond (to O)", "isotope": "55Mn", "quadrupole_coupling_size_MHz": 15.0, "highest_NQR_line_MHz": 4.38}, "C1": {"Vzz_1e21_V_per_m2": 3.41, "asymmetry": 0.79}, "C2": {"Vzz_1e21_V_per_m2": 3.34, "asymmetry": 0.38}, "C3": {"Vzz_1e21_V_per_m2": 3.18, "asymmetry": 0.13}, "C4": {"Vzz_1e21_V_per_m2": 3.05, "asymmetry": 0.14}, "C5": {"Vzz_1e21_V_per_m2": 3.07, "asymmetry": 0.73}, "C6": {"Vzz_1e21_V_per_m2": -3.3, "asymmetry": 0.86}, "C7": {"Vzz_1e21_V_per_m2": 3.38, "asymmetry": 0.33}, "C8": {"Vzz_1e21_V_per_m2": -3.59, "asymmetry": 0.86}, "C9": {"Vzz_1e21_V_per_m2": 3.54, "asymmetry": 0.33}, "C10": {"Vzz_1e21_V_per_m2": 3.34, "asymmetry": 0.3}, "O1": {"Vzz_1e21_V_per_m2": 13.2, "asymmetry": 0.16, "isotope": "17O", "quadrupole_coupling_size_MHz": 8.16, "highest_NQR_line_MHz": 2.43}, "O2": {"Vzz_1e21_V_per_m2": -12.1, "asymmetry": 0.84, "isotope": "17O", "quadrupole_coupling_size_MHz": 7.51, "highest_NQR_line_MHz": 2.04}, "O3": {"Vzz_1e21_V_per_m2": 13.9, "asymmetry": 0.13, "isotope": "17O", "quadrupole_coupling_size_MHz": 8.62, "highest_NQR_line_MHz": 2.58}, "O4": {"Vzz_1e21_V_per_m2": -14.0, "asymmetry": 0.85, "isotope": "17O", "quadrupole_coupling_size_MHz": 8.66, "highest_NQR_line_MHz": 2.35}, "O5": {"Vzz_1e21_V_per_m2": 13.2, "asymmetry": 0.17, "isotope": "17O", "quadrupole_coupling_size_MHz": 8.18, "highest_NQR_line_MHz": 2.44}, "O6": {"Vzz_1e21_V_per_m2": 13.4, "asymmetry": 0.14, "isotope": "17O", "quadrupole_coupling_size_MHz": 8.31, "highest_NQR_line_MHz": 2.48}, "S": {"Vzz_1e21_V_per_m2": 0.84, "asymmetry": 0.3, "isotope": "33S", "quadrupole_coupling_size_MHz": 1.41, "highest_NQR_line_MHz": 0.715}}}, "structure": {"cell": {"a": 6.768, "b": 9.286, "c": 9.921, "alpha": 74.83, "beta": 89.73, "gamma": 76.76}, "sites": [["N", "2i", 0.0319, 0.8006, 0.199], ["N", "2i", 0.4138, 0.3769, 0.8531], ["H", "2i", 0.0147, 0.0572, 0.6683], ["H", "2i", 0.0389, 0.2547, 0.4584], ["H", "2i", 0.072, 0.4206, 0.2907], ["H", "2i", 0.0835, 0.6355, 0.0897], ["H", "2i", 0.1004, 0.8387, 0.819], ["H", "2i", 0.2383, 0.0178, 0.4441], ["H", "2i", 0.3086, 0.8829, 0.8403], ["H", "2i", 0.3475, 0.603, 0.8606], ["H", "2i", 0.3709, 0.963, 0.5859], ["H", "2i", 0.3776, 0.3427, 0.9595], ["H", "2i", 0.4031, 0.7015, 0.6099], ["H", "2i", 0.4538, 0.7714, 0.4133], ["H", "2i", 0.4789, 0.1533, 0.8376], ["Mn", "1a", 0, 0, 0], ["C", "2i", 0.0004, 0.8265, 0.3251], ["C", "2i", 0.0081, 0.562, 0.4374], ["C", "2i", 0.0131, 0.287, 0.5554], ["C", "2i", 0.0474, 0.5343, 0.3065], ["C", "2i", 0.0562, 0.6553, 0.1919], ["C", "2i", 0.3922, 0.5271, 0.7939], ["C", "2i", 0.4258, 0.579, 0.6547], ["C", "2i", 0.4668, 0.272, 0.7811], ["C", "2i", 0.4821, 0.4735, 0.5751], ["C", "2i", 0.5019, 0.3173, 0.641], ["O", "2i", 0.1295, 0.1538, 0.2739], ["O", "2i", 0.194, 0.8479, 0.8901], ["O", "2i", 0.2439, 0.0869, 0.0601], ["O", "2i", 0.2798, 0.9337, 0.5283], ["O", "2i", 0.3024, 0.3166, 0.109], ["O", "2i", 0.4892, 0.0644, 0.2443], ["S", "2i", 0.2912, 0.1556, 0.1725]], "relaxed_in": "r²SCAN+rVV10", "starting_structure": "a measured one from the Crystallography Open Database"}, "ground_state": {"method": "r²SCAN+rVV10", "program": "dft", "energy_above_hull_meV_per_atom": 169, "magnetic_order": "ferromagnetic", "kind_of_order_is_decided_in_this_method": false}, "notes_on_the_results": {"notes": ["By Löwdin's projections, Mn's d orbitals hold 5.22 electrons, and dxy + dx²−y² − (dxz + dyz)/2 − dz² is +0.02, with z along the axis of Vzz. These counts move charge from anions to cations, so they compare only between sites with like neighbours, and to about 0.03 electron. A positive imbalance makes Vzz more positive, but uneven p orbitals, which aren't counted, often outweigh it.", "Where the asymmetry is near 1, Vzz's sign and axis say little.", "The remaining notes are on the crystal's structure and ground state.", "The magnetic order is undecided, since the lowest states are too close to rank with confidence."]}, "run_times": {"this_property": ["r²SCAN+rVV10 single point with electric field gradients (65 atoms, 72 k-points, spin-polarised): 1.8 min on 16 vCPUs (AMD EPYC).", "r²SCAN+rVV10 single point (65 atoms, 72 k-points, spin-polarised): 2.4 min on 16 vCPUs (AMD EPYC).", "Together these used 67 vCPU-minutes."]}}